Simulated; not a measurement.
{"property": "formation energy and charge levels of a defect in a 2D semiconductor or insulator", "host": "monolayer HfSe₂ (1T)", "formula": "HfSe2", "defect": "W on a site of Hf beside a vacancy on a site of Se", "symbol": "W_Hf–v_Se", "series": ["Atoms on a site of Hf, beside a vacancy on a site of Se, in monolayer HfSe₂, with what is put in changing", "Monolayers with W on the site of a cation beside a vacancy on the site of an anion, with the host changing"], "method": "Plane-wave PAW DFT in our DFT code, on a free-standing monolayer that repeats only in its plane, with no symmetry and no vibrations. r²SCAN+rVV10 made 85 rough relaxations in a cell of 36 sites at one k-point, from different sites, remade bonds, random moves and net spins, and from the lowest neutral shapes among 120 relaxations in a learned potential. The search had no starts from the learned potential PET-MAD. In 3,051 other cases its starts gave a neutral form over 0.1 eV (4% of a typical gap) below the other first starts' in 1.0%, and such a form of another defect in 2.4%. That test covered only neutral states. r²SCAN+rVV10 relaxed the lowest few at each charge in the main cell of 108 sites at Γ, and HSE06, which has no dispersion here, relaxed the lowest few of those, and each charge's shape at the next. r²SCAN+rVV10 also tried HSE06's lowest. rev-vdW-DF2 relaxed only r²SCAN+rVV10's lowest, or failing that HSE06's. Each of these three functionals has its own lattice, which is held. Forces were brought under 0.025 eV/Å. The charges from −2 to +2 were tried. The screened hybrid is a single point on HSE06's structure. It is r²SCAN with a share of exact exchange that follows the sheet's calculated screening, from 8% at short range to 100% at long range. Spin–orbit coupling is only in the values that name it, which are single points with any moment along the normal. Each listed charge's lowest state in the main cell was tested by our DFT code's search for lower electronic states. A charged cell is corrected to a lone defect by our own form of the dielectric-slab correction (after Komsa and others, Phys. Rev. X 4, 031044), with r²SCAN+rVV10's static polarisabilities and the far atoms' potentials.", "lab_check_and_known_error": "This kind missed its lab check for levels, sites and ionisation energies, and passed it for the type of doping. The levels were measured by tunnelling in Mo and W dichalcogenides on substrates, while these sheets are free, and are themselves uncertain by 0.1 to 0.35 eV. With spin–orbit shifts added, HSE06's one-electron levels missed 21 measured depths by 0.30 eV on average (14% of the gap, against a mark of 10%), mostly by being shallower, and ordered 87% of clearly different pairs rightly. Its charge transition levels missed 12 by 0.29 eV (15%), the screened hybrid's by 0.27 (14%), and both ordered only 55% rightly. HSE06 had the measured type of doping in 24 of 26 cases, and the site, shape or spin in 10 of 14, some of them measured on thicker crystals, and two hosts' ionisation energies missed by 3% on average. Before doubtful measurements were set aside those were 25 of 29, 10 of 15 and, for three hosts, 6%. No formation energy was checked against a measurement. In r²SCAN+rVV10, and mostly in Mo and W dichalcogenides, a cell about twice as large moved formation energies and levels by 0.02 eV on average (under 1% of the mean energy or gap), though a shallow carrier's can move by 0.2. In that functional VASP repeated 49 formation energies to 0.02 eV on average (0.7% of their mean size), and 99 levels to under 0.01 eV (0.3% of the gap). In 59 cases from across this kind, a search with three times the starts found an HSE06 state that was over 0.1 eV lower (4% of a typical gap) at 10 of 195 charges, by up to 0.85 eV, though at none in a Mo or W dichalcogenide.", "definitions": "A defect counts as named while its guests stay near their sites and no other atom leaves its own by most of a bond. Other defects of the same atoms, such as swaps, weren't searched in full. Charge transition levels are thermodynamic, between the lowest shapes and spins found at each charge, and include the weakly screened energy of charging a sheet in vacuum. Of the band gaps, only the screened hybrid's and G₀W₀'s have that energy too, so a level just beyond another method's edge (a negative depth) can be inside a free sheet's gap. The screened hybrid's depths can be a few tenths of an eV too large, as its gap is mostly wider than G₀W₀'s and lacks spin–orbit coupling. A substrate or a dielectric would narrow the gap, and make donors and acceptors shallower. A carrier spreads over the cell if its mean weight on the outer half of the atoms is over 60% of that on all. A charge that is only such a carrier isn't counted, and a method that doesn't hold a charge has no value for its levels. A defect that is positive at mid-gap acts as a donor, and one that is negative as an acceptor, while a neutral one may still be a deep trap. There two charges are given where a level lies within 0.1 eV, and a neutral defect's spread carrier counts as given up. The screening length is 2π times the in-plane polarisability. One-electron levels are Kohn–Sham eigenvalues above that method's valence band, aligned by the far atoms with no charge correction. They're among the ten bands on either side of the last filled one, less those that spread over the cell. Without spin or spin–orbit coupling each holds two electrons. HSE06's solid reservoirs have r²SCAN+rVV10's cells, which are scaled to its own minimum unless they hold layers, chains or molecules. In a limit that is rich in one of the host's elements, the monolayer sets the other's, and no further compound is considered. A method in which the monolayer is unstable against its elements has no such limits. Heights count from the bent sheet, and nearest atoms are in Å from the defect's middle, with z along the normal. Moments are Hirshfeld's. A small v is a vacancy.", "notes": ["W_Hf–v_Se(-2) fits the model of its charge poorly, so its correction is less sure.", "The charge +3 wasn't tried, and may be stable too.", "In HSE06 the charge -1 is stable over less than 0.15 eV, which is within the method's error."], "host_values": {"lattice_constants_Å": {"HSE06": [3.771], "r²SCAN+rVV10": [3.755], "rev-vdW-DF2": [3.75]}, "bonds_in_HSE06_Å": {"Hf–Se": [2.68]}, "band_gap_eV": {"HSE06": 1.36, "screened hybrid": 2.06, "r²SCAN+rVV10": 0.95, "rev-vdW-DF2": 0.57, "r²SCAN+rVV10 with spin–orbit coupling": 0.78, "G₀W₀ from r²SCAN, on HSE06's structure": 2.03}, "valence_band_from_the_vacuum_eV": {"HSE06": -6.14, "screened hybrid": -6.49, "r²SCAN+rVV10": -5.9, "rev-vdW-DF2": -5.69, "r²SCAN+rVV10 with spin–orbit coupling": -5.71}, "static_screening_length_in_r²SCAN+rVV10_Å": 133.8, "formation_energy_eV_per_formula_unit": {"HSE06": -4.65, "r²SCAN+rVV10": -4.4, "rev-vdW-DF2": -3.82}}, "formation_energy_when_neutral_eV": {"caution": "Some of these results are doubtful; see the notes after them.", "from bcc W, hcp Hf and solid Se (P3_121)": {"HSE06": 7.05, "r²SCAN+rVV10": 7.17, "rev-vdW-DF2": 6.31}, "on the two limits": "They are lower bounds, since a guest's own compounds with the host's elements may form first, which can raise them by several eV.", "Hf-rich, with W from bcc W": {"HSE06": 4.73, "r²SCAN+rVV10": 4.97, "rev-vdW-DF2": 4.4}, "Se-rich, with W from bcc W": {"HSE06": 2.4, "r²SCAN+rVV10": 2.77, "rev-vdW-DF2": 2.48}, "notes_on_the_results": {"caution": ["The defect overlaps its images, so this value depends on the cell's size. In r²SCAN+rVV10 it moves by +0.24 eV from Γ to the zone's boundary."]}}, "energy_to_part_it_into_its_two_neutral_defects_eV": {"HSE06": 0.83, "r²SCAN+rVV10": 0.64, "rev-vdW-DF2": 0.46}, "charge_with_the_Fermi_level_at_mid_gap": {"HSE06": "+1", "screened hybrid": "+1", "r²SCAN+rVV10": "+1", "rev-vdW-DF2": "+1 or 0"}, "charges_stable_within_the_gap": {"HSE06": [2, 1, 0, -1], "screened hybrid": [2, 1, 0, -1]}, "charge_transition_levels": [{"transition": "(+2/+1)", "from_the_vacuum_eV": {"HSE06": -5.91, "screened hybrid": -5.95, "r²SCAN+rVV10": -5.89, "rev-vdW-DF2": -5.83, "r²SCAN+rVV10 with spin–orbit coupling": -5.87}, "above_the_valence_band_eV": {"HSE06": 0.22, "screened hybrid": 0.54, "r²SCAN+rVV10": 0.01, "rev-vdW-DF2": -0.14, "r²SCAN+rVV10 with spin–orbit coupling": -0.15}, "below_the_conduction_band_eV": {"HSE06": 1.14, "screened hybrid": 1.51, "r²SCAN+rVV10": 0.95, "rev-vdW-DF2": 0.7, "r²SCAN+rVV10 with spin–orbit coupling": 0.94}}, {"transition": "(+1/0)", "from_the_vacuum_eV": {"HSE06": -5.1, "screened hybrid": -5.13, "r²SCAN+rVV10": -5.19, "rev-vdW-DF2": -5.42, "r²SCAN+rVV10 with spin–orbit coupling": -5.19}, "above_the_valence_band_eV": {"HSE06": 1.03, "screened hybrid": 1.36, "r²SCAN+rVV10": 0.7, "rev-vdW-DF2": 0.28, "r²SCAN+rVV10 with spin–orbit coupling": 0.53}, "below_the_conduction_band_eV": {"HSE06": 0.33, "screened hybrid": 0.7, "r²SCAN+rVV10": 0.25, "rev-vdW-DF2": 0.29, "r²SCAN+rVV10 with spin–orbit coupling": 0.26}}, {"transition": "(0/-1)", "from_the_vacuum_eV": {"HSE06": -4.8, "screened hybrid": -4.84, "r²SCAN+rVV10": -4.85, "rev-vdW-DF2": -5.06, "r²SCAN+rVV10 with spin–orbit coupling": -4.84}, "above_the_valence_band_eV": {"HSE06": 1.34, "screened hybrid": 1.66, "r²SCAN+rVV10": 1.05, "rev-vdW-DF2": 0.63, "r²SCAN+rVV10 with spin–orbit coupling": 0.87}, "below_the_conduction_band_eV": {"HSE06": 0.02, "screened hybrid": 0.4, "r²SCAN+rVV10": -0.09, "rev-vdW-DF2": -0.06, "r²SCAN+rVV10 with spin–orbit coupling": -0.09}}, {"transition": "(-1/-2)", "from_the_vacuum_eV": {"HSE06": -4.29, "screened hybrid": -4.31, "r²SCAN+rVV10": -4.42, "rev-vdW-DF2": -4.68, "r²SCAN+rVV10 with spin–orbit coupling": -4.41}, "above_the_valence_band_eV": {"HSE06": 1.85, "screened hybrid": 2.18, "r²SCAN+rVV10": 1.48, "rev-vdW-DF2": 1.02, "r²SCAN+rVV10 with spin–orbit coupling": 1.3}, "below_the_conduction_band_eV": {"HSE06": -0.48, "screened hybrid": -0.13, "r²SCAN+rVV10": -0.53, "rev-vdW-DF2": -0.45, "r²SCAN+rVV10 with spin–orbit coupling": -0.52}}], "agreement_of_the_methods": "HSE06, r²SCAN+rVV10 and rev-vdW-DF2 agree on the sign of the formation energy from the elements, and span 0.86 eV, or 12% of the largest. HSE06, screened hybrid, r²SCAN+rVV10 and rev-vdW-DF2 agree on its charge at mid-gap, though a level lies close to there. From the vacuum, the 4 functionals' (+2/+1) levels span 0.12 eV, or 9% of HSE06's gap. From the vacuum, the 4 functionals' (+1/0) levels span 0.32 eV, or 23% of HSE06's gap. From the vacuum, the 4 functionals' (0/-1) levels span 0.26 eV, or 19% of HSE06's gap. From the vacuum, the 4 functionals' (-1/-2) levels span 0.39 eV, or 29% of HSE06's gap.", "states": [{"charge": 2, "method": "HSE06", "net_spin_μB": 2, "structure": "One W lies 0.28 Å along the normal and 0.45 Å sideways from a site of Hf, with 5 Se at 2.38, 2.49, 2.53 and 2.58 (×2) Å and 4 Hf at 3.41, 3.55, 3.76 and 3.80 Å. A site of Se is empty, and around it Hf–Hf is 4.31 Å, against 3.77 Å in the perfect sheet. The two sites are 2.68 Å apart. The sheet bends by 0.2 Å across the cell.", "largest_moments_μB": ["W 1.37", "Hf 0.13", "Se 0.08", "Se 0.07", "Se 0.06"], "Bader_charges_e": ["W +1.34"], "one_electron_levels_in_the_gap_eV": {"HSE06": ["0.17: up, filled, 55% on Se, 28% on W, 17% on Hf", "1.17: up, empty, 41% on Se, 34% on Hf, 25% on W"], "r²SCAN+rVV10 with spin–orbit coupling": ["0.09: filled", "0.54: empty"]}, "charge_correction_eV": 1.76, "nearest_atoms": ["W 0.00 -1.32 -0.36", "Se 0.00 -3.23 -1.77", "Se -1.71 -1.85 1.37", "Se 1.70 0.20 -1.45", "Se 1.75 -1.93 1.43", "Se -1.73 0.16 -1.61", "Hf 2.16 2.57 -0.31", "Hf -2.14 2.53 -0.43", "Hf 1.89 -4.13 -0.02", "Hf -1.96 -4.25 0.02", "Se -1.88 4.45 1.34", "Se -3.66 1.35 1.35", "Se 3.68 1.37 1.45", "Se 1.87 4.50 1.41", "Hf -3.73 -0.87 -0.17", "Hf 3.76 -0.89 -0.03", "Se 0.03 3.42 -1.64"]}, {"charge": 1, "method": "HSE06", "net_spin_μB": 3, "structure": "One W lies 0.18 Å along the normal and 0.43 Å sideways from a site of Hf, with 5 Se at 2.46, 2.57 (×2) and 2.59 (×2) Å and 4 Hf at 3.38 (×2) and 3.71 (×2) Å. A site of Se is empty, and around it Hf–Hf is 4.31 Å, against 3.77 Å in the perfect sheet. The two sites are 2.67 Å apart. The sheet bends by 0.1 Å across the cell.", "largest_moments_μB": ["W 1.90", "Hf 0.15", "Hf 0.15", "Se 0.14", "Se 0.08", "Se 0.08", "Se 0.06"], "Bader_charges_e": ["W +1.21"], "one_electron_levels_in_the_gap_eV": {"HSE06": ["0.02: up, filled, 45% on W, 42% on Se, 14% on Hf", "0.17 (×2): up, filled, 53% on Se, 29% on W, 18% on Hf"], "r²SCAN+rVV10 with spin–orbit coupling": ["0.02: filled", "0.13: filled"]}, "charge_correction_eV": 0.45, "nearest_atoms": ["W 0.00 -1.30 -0.25", "Se 0.00 -3.25 -1.76", "Se 1.72 0.16 -1.53", "Se -1.72 0.16 -1.53", "Se 1.78 -1.94 1.49", "Se -1.78 -1.94 1.49", "Hf -2.15 2.52 -0.37", "Hf 2.15 2.52 -0.38", "Hf -1.85 -4.12 -0.02", "Hf 1.85 -4.12 -0.02", "Se 3.67 1.36 1.41", "Se -3.67 1.36 1.42", "Se -1.87 4.46 1.37", "Se 1.88 4.46 1.37", "Hf -3.69 -0.90 -0.06", "Hf 3.69 -0.90 -0.06", "Se 0.00 3.41 -1.65"]}, {"charge": 0, "method": "HSE06", "net_spin_μB": 2, "structure": "One W lies 0.11 Å along the normal and 0.56 Å sideways from a site of Hf, with 5 Se at 2.48, 2.55 (×2) and 2.63 (×2) Å and 4 Hf at 3.15 (×2) and 3.67 (×2) Å. A site of Se is empty, and around it Hf–Hf is 4.29 Å, against 3.77 Å in the perfect sheet. The two sites are 2.68 Å apart.", "largest_moments_μB": ["W 1.36", "Hf 0.10", "Hf 0.10", "Se 0.08", "Se 0.07", "Se 0.07"], "Bader_charges_e": ["W +1.03"], "one_electron_levels_in_the_gap_eV": {"HSE06": ["0.11: up, filled, 43% on W, 39% on Se, 18% on Hf", "0.17: up, filled, 52% on Se, 27% on W, 21% on Hf", "0.27: up, filled, 42% on Se, 33% on W, 25% on Hf", "0.73: down, filled, 38% on Hf, 36% on Se, 26% on W"], "r²SCAN+rVV10 with spin–orbit coupling": ["0.02 (×2): filled", "0.16: filled", "0.47: filled"]}, "nearest_atoms": ["W 0.00 -1.37 -0.16", "Se 1.69 0.18 -1.45", "Se -1.69 0.18 -1.45", "Se 0.00 -3.16 -1.88", "Se 1.80 -1.90 1.58", "Se -1.79 -1.90 1.58", "Hf -2.15 2.57 -0.36", "Hf 2.15 2.57 -0.36", "Hf -1.74 -3.99 -0.04", "Hf 1.74 -3.99 -0.04", "Hf -3.64 -0.85 -0.01", "Hf 3.64 -0.85 -0.01", "Se -1.87 4.52 1.36", "Se 1.87 4.52 1.36", "Se -3.67 1.44 1.44", "Se 3.67 1.44 1.44", "Se 0.00 3.46 -1.64"], "next_states_found": [{"higher_by_eV": {"HSE06": 0.14}, "net_spin_μB": 4, "structure": "One W lies 0.11 Å along the normal and 0.19 Å sideways from a site of Hf, with 5 Se at 2.57, 2.61 (×2) and 2.63 (×2) Å and 4 Hf at 3.50 (×2) and 3.65 (×2) Å. A site of Se is empty, and around it Hf–Hf is 4.10 Å, against 3.77 Å in the perfect sheet. The two sites are 2.67 Å apart. The sheet bends by 0.2 Å across the cell."}, {"higher_by_eV": {"HSE06": 0.26}, "net_spin_μB": 0, "structure": "One W lies 0.17 Å along the normal and 0.63 Å sideways from a site of Hf, with 5 Se at 2.43, 2.52, 2.54, 2.56 and 2.76 Å and 4 Hf at 2.88, 3.34, 3.45 and 3.94 Å. A site of Se is empty, and around it Hf–Hf is 4.29 Å, against 3.77 Å in the perfect sheet. The two sites are 2.68 Å apart. The sheet bends by 0.2 Å across the cell."}]}, {"charge": -1, "method": "HSE06", "net_spin_μB": 1, "structure": "One W lies 0.07 Å along the normal and 0.65 Å sideways from a site of Hf, with 5 Se at 2.51, 2.54, 2.57, 2.59 and 2.76 Å and 4 Hf at 2.87, 3.16, 3.40 and 3.82 Å. A site of Se is empty, and around it Hf–Hf is 4.28 Å, against 3.77 Å in the perfect sheet. The two sites are 2.68 Å apart. Of the host's atoms, these have drawn together: Hf–Hf from 3.77 to 3.41 Å. The sheet bends by 0.1 Å across the cell.", "largest_moments_μB": ["W 0.72", "Hf 0.10", "Se 0.06"], "Bader_charges_e": ["W +0.83"], "one_electron_levels_in_the_gap_eV": {"HSE06": ["0.35: up, filled, 37% on W, 34% on Se, 28% on Hf", "0.43: up, filled, 39% on Se, 39% on W, 22% on Hf", "0.49: up, filled, 36% on Se, 33% on W, 31% on Hf", "0.55: down, filled, 35% on W, 33% on Hf, 32% on Se", "0.74: down, filled, 37% on Hf, 35% on Se, 28% on W"], "r²SCAN+rVV10 with spin–orbit coupling": ["0.17: filled", "0.24: filled", "0.29: filled", "0.38: filled", "0.50: filled"]}, "charge_correction_eV": 0.42, "nearest_atoms": ["W -0.08 -1.40 -0.11", "Se 1.73 0.20 -1.45", "Se -1.60 0.22 -1.46", "Se 0.14 -3.14 -1.91", "Se -1.76 -1.88 1.74", "Se 1.81 -1.86 1.55", "Hf -1.61 -3.83 -0.08", "Hf -2.06 2.58 -0.36", "Hf 2.22 2.56 -0.40", "Hf 1.80 -3.95 -0.06", "Hf -3.44 -0.87 0.03", "Hf 3.69 -0.81 -0.02", "Se 1.96 4.53 1.34", "Se -3.57 1.47 1.45", "Se -1.79 4.55 1.37", "Se 3.75 1.47 1.43", "Se 0.07 3.50 -1.66", "Se 0.08 -5.17 1.54"]}, {"charge": -2, "method": "HSE06", "net_spin_μB": 0, "structure": "One W lies 0.06 Å along the normal and 0.67 Å sideways from a site of Hf, with 5 Se at 2.51, 2.56 (×2) and 2.69 (×2) Å and 4 Hf at 2.93 (×2) and 3.51 (×2) Å. Around a taken site of Hf, Se–Se has closed from 3.77 to 3.27 Å. A site of Se is empty, and around it Hf–Hf is 4.27 Å, against 3.77 Å in the perfect sheet. The two sites are 2.67 Å apart. Of the host's atoms, these have drawn together: Hf–Hf from 3.77 to 3.35 Å. The sheet bends by 0.2 Å across the cell.", "Bader_charges_e": ["W +0.70"], "one_electron_levels_in_the_gap_eV": {"HSE06": ["0.58: filled, 37% on Hf, 33% on Se, 30% on W", "0.79: filled, 36% on W, 32% on Hf, 32% on Se", "0.90: filled, 34% on Se, 34% on W, 32% on Hf"], "r²SCAN+rVV10 with spin–orbit coupling": ["0.31 (×2): filled", "0.51 (×2): filled", "0.63 (×2): filled"]}, "charge_correction_eV": 1.76, "nearest_atoms": ["W 0.00 -1.42 -0.10", "Se -1.63 0.21 -1.46", "Se 1.64 0.21 -1.46", "Se 0.00 -3.13 -1.94", "Se 1.75 -1.87 1.71", "Se -1.75 -1.87 1.72", "Hf -1.68 -3.83 -0.08", "Hf 1.68 -3.83 -0.08", "Hf -2.13 2.56 -0.41", "Hf 2.14 2.56 -0.41", "Hf 3.46 -0.85 0.05", "Hf -3.46 -0.85 0.05", "Se 3.64 1.50 1.44", "Se -3.64 1.50 1.44", "Se 1.87 4.55 1.32", "Se -1.87 4.55 1.32", "Se 0.00 3.53 -1.69", "Se 0.00 -5.17 1.53"]}], "lowest_neutral_shapes_of_the_search": [{"method": "r²SCAN+rVV10, roughly, in the small cell", "above_the_lowest_eV": 0.0, "net_spin_μB": 2, "structure": "One W lies 0.11 Å along the normal and 0.58 Å sideways from a site of Hf, with 5 Se at 2.48, 2.55 (×2) and 2.62 (×2) Å and 4 Hf at 3.10, 3.14, 3.65 and 3.73 Å. A site of Se is empty, and around it Hf–Hf is 4.27 Å, against 3.75 Å in the perfect sheet. The two sites are 2.67 Å apart."}, {"method": "r²SCAN+rVV10, roughly, in the small cell", "above_the_lowest_eV": 0.25, "net_spin_μB": 4, "structure": "One W lies 0.08 Å along the normal and 0.21 Å sideways from a site of Hf, with 5 Se at 2.56, 2.60 (×2) and 2.62 (×2) Å and 4 Hf at 3.48, 3.50, 3.63 and 3.70 Å. A site of Se is empty, and around it Hf–Hf is 4.07 Å, against 3.75 Å in the perfect sheet. The two sites are 2.67 Å apart."}], "run_times": ["r²SCAN+rVV10 single point in our DFT code (36 atoms): 17 s on 4 vCPUs (AMD EPYC).", "r²SCAN+rVV10 rough relaxations of the search, up to eight in turn, in our DFT code, 21 runs (35 atoms): 50 to 1,795 s each on 4 vCPUs (AMD EPYC 9755).", "relaxations with a learned potential, and not DFT (35 atoms): 8 s on one shared H100.", "r²SCAN+rVV10 single point in our DFT code, 7 runs (107 to 108 atoms): 53 to 381 s each on 16 vCPUs (AMD EPYC, AMD EPYC 9755).", "r²SCAN+rVV10 relaxation in our DFT code, 12 runs (107 atoms): 233 to 1,412 s each on 16 vCPUs (AMD EPYC 9755, Intel Xeon 6975P-C).", "HSE06 single point in our DFT code (108 atoms): 14 s on one H200.", "HSE06 relaxation in our DFT code, 16 runs (107 atoms): 17 to 53 s each on one H100.", "HSE06 search for a lower electronic state in our DFT code, 6 runs (107 atoms): 49 to 180 s each on one H100.", "r²SCAN+rVV10 search for a lower electronic state in our DFT code, 6 runs (107 atoms): 631 to 3,764 s each on 16 vCPUs (AMD EPYC 9755).", "screened hybrid single point in our DFT code (108 atoms): 35 s on one H200.", "screened hybrid single point with a search for a lower electronic state in our DFT code, 5 runs (107 atoms): 81 to 157 s each on one H100.", "rev-vdW-DF2 single point in our DFT code (108 atoms): 38 s on 16 vCPUs (AMD EPYC).", "rev-vdW-DF2 relaxation with a search for a lower electronic state in our DFT code, 5 runs (107 atoms): 267 to 584 s each on 16 vCPUs (AMD EPYC 9755).", "r²SCAN+rVV10 spin–orbit single point in our DFT code (108 atoms): 21 s on one H100.", "r²SCAN+rVV10 spin–orbit single point with a search for a lower electronic state in our DFT code, 5 runs (107 atoms): 27 to 54 s each on one H100."]}